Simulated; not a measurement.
{"formula": "NiRh2Ir", "space_group": "I4/mmm", "property": "relaxed structure and formation energy", "method": {"name": "r²SCAN", "program": "dft", "known_error": "On magnetic metals in our tests, it missed measured formation enthalpies by 0.08 eV per atom and volumes by 2% on average. Its competing phases and elements may have used any of our builds. Put on one zero, their energies agreed within 0.13 meV per atom in nine of ten, but about one magnetic run in fifty ended in another state."}, "notes": ["A learned potential took the relaxation's first steps, and DFT finished it. No distortion of lower symmetry was looked for, except any that an order of spins or orbitals brings, so the crystal may be unstable against one.", "The values with spin–orbit coupling rest on a further run, with no atom moved and the spins started along c. All the others leave it out.", "The hull is built from a list of measured and predicted phases of these elements, in the same method. Most of those were relaxed by a learned potential and then loosely by DFT, which in a few left the potential's cell as it was.", "In our tests the cohesive energies of 22 transition metals missed by 0.4 eV per atom on average, and a compound carries its elements' errors in proportion.", "The states at the Fermi level are averaged over about 0.1 eV.", "The formation energy is relative to ferromagnetic fcc Ni, fcc Rh and fcc Ir.", "Our list of phases has no other structure of this formula, so none was compared.", "r²SCAN can give a metal moments that are too large, or that the real one lacks, and can choose the wrong order."], "values": {"formation_energy_eV_per_atom": -0.005, "energy_above_hull_meV_per_atom": 14, "cohesive_energy_eV_per_atom": 5.67, "band_gap_eV": 0.0, "states_at_fermi_level_per_eV_per_atom": 1.03, "unenhanced_sommerfeld_coefficient_mJ_per_K2_per_mol_of_atoms": 2.42, "density_g_per_cm3": 14.45, "volume_Å3_per_atom": 13.12, "magnetic_order": "antiferromagnetic", "kind_of_order_is_decided_in_this_method": true, "net_moment_μB_per_formula_unit": 0.0, "formation_energy_with_spin_orbit_eV_per_atom": -0.01, "band_gap_with_spin_orbit_eV": 0.0, "states_at_fermi_level_with_spin_orbit_per_eV_per_atom": 1.1, "dimensions_of_bonding": 3, "is_polar": false, "nearest_neighbours_Å": {"Ni–Ir": 2.64, "Rh–Rh": 2.64}, "neighbours": {"Ni": "4 Ir at 2.64 Å and 8 Rh at 2.65 Å [cuboctahedron]", "Rh": "4 Rh at 2.64 Å, 4 Ni at 2.65 Å and 4 Ir at 2.65 Å [cuboctahedron]", "Ir": "4 Ni at 2.64 Å and 8 Rh at 2.65 Å [cuboctahedron]"}, "shortest_distances_of_other_pairs_Å": {"Ni–Ni": 3.73, "Ir–Ir": 3.73}, "lowest_mixture_of_other_formulas": [{"formula": "Rh2Ir", "space_group": "Immm", "share_of_atoms": 0.75, "formation_energy_eV_per_atom": -0.025, "structure_is_from": "Alexandria"}, {"formula": "Ni", "share_of_atoms": 0.25}], "energy_above_that_mixture_meV_per_atom": 14}, "structure": {"cell": {"a": 3.731, "c": 7.541}, "sites": [["Ni", "2a", 0, 0, 0], ["Rh", "4d", 0, 0.5, 0.25], ["Ir", "2b", 0, 0, 0.5]], "relaxed_in": "r²SCAN", "before_relaxation": {"source": "a calculated one from the Alexandria database", "space_group": "I4/mmm", "cell": {"a": 3.768, "c": 7.623}, "sites": [["Ni", "2a", 0, 0, 0], ["Rh", "4d", 0, 0.5, 0.25], ["Ir", "2b", 0, 0, 0.5]]}}, "run_times": {"relaxation_and_ground_state": ["The learned potential PET-OMat, first guess at the structure, which DFT may not use (4 atoms): 11 s on 4 vCPUs (AMD EPYC).", "r²SCAN single point, 4 runs (4 atoms): from 5 s (200 k-points, spin-polarised) to 9 s (1,024 k-points, spin-polarised, light settings) on 4 vCPUs (AMD EPYC), summing to 29 s.", "r²SCAN single point, 5 runs (spin-polarised): from 13 s (8 atoms, 512 k-points, light settings) to 47 s (8 atoms, 2,400 k-points) on 16 vCPUs (AMD EPYC), summing to 1.8 min.", "r²SCAN relaxation (4 atoms, 800 k-points, spin-polarised, 4 steps): 13 s on 4 vCPUs (AMD EPYC).", "r²SCAN relaxation, 3 runs (spin-polarised): from 15 s (4 atoms, 4,800 k-points, 4 steps) to 18 s (8 atoms, 400 k-points, 5 steps) on 16 vCPUs (AMD EPYC), summing to 50 s.", "r²SCAN single point, 2 runs (8 atoms, 432 k-points, spin-polarised, light settings): 47 to 83 s each on 4 vCPUs (AMD EPYC).", "r²SCAN single point with band energies (8 atoms, 2,400 k-points, bands at 614 k-points, spin-polarised): 80 s on 16 vCPUs (AMD EPYC).", "r²SCAN single point with density of states (8 atoms, 192 k-points, 1,536-point k-mesh for the density of states, spin-polarised): 19 s on 16 vCPUs (AMD EPYC).", "r²SCAN+SOC single point with density of states (8 atoms, 192 k-points, 1,536-point k-mesh for the density of states): 92 s on 16 vCPUs (AMD EPYC).", "Together these used 1.8 vCPU-hours."]}}